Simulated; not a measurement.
{"title": "Sc dissolved in RhSi", "series": ["Guests in RhSi, on the Rh site", "Guests in RhSi, on the Si site", "Sc in silicides, on a metal's site", "Sc in silicides, on a non-metal's site"], "method": "Plane-wave PAW DFT in our DFT code, in a neutral periodic cell of the ideal crystal, of fixed size, at 0 K, with no zero-point energy or spin–orbit coupling. The learned potential PET-OMat-S 1.0 proposed starting structures, and gives none of the values. r²SCAN relaxed them with quicker settings: a 2×2×2 k-mesh, a smearing of 0.2 eV, coarser grids, larger cores for a host's late metals, and plane waves that fade out around 390 eV. r²SCAN's energies are single points at those structures, on a 6×6×5 mesh (interpolated from a coarser one) with that cutoff at 450 eV and a search for lower electronic and magnetic states, and are extrapolated from a smearing of 0.1 eV to none. PBEsol, RPBE and optB86b-vdW gave single points on the coarse mesh, with spin only where r²SCAN has moments and with those structures stretched to each one's own lattice, and take r²SCAN's correction for the mesh.", "definitions": "A solution energy is that of putting one guest atom in the crystal, and is positive where that costs energy. The guest comes from hexagonal close-packed Sc. A removed host atom goes to a reservoir at either of two limits. Each is where the host meets that pure element (face-centred cubic Rh; diamond-cubic Si) or, if that comes first, where the other element's vacancies cost nothing. Each method has its own limits, which are named as in r²SCAN. These are outer bounds, which ignore antisites, the host's other compounds and any that the guest would form. A relaxation volume is by how much the defect would swell the crystal at a fixed shape (which the bulk modulus also assumes), from the cell's pressure. The strain energy is roughly what that swelling would take off the solution energy, and hasn't been taken off. A route's highest saddle includes the making of any vacancy, and so is its activation energy in equilibrium, along its easiest direction. Routes and sites that aren't listed aren't compared, and may be lower.", "known_errors": "These solution energies haven't been checked against measurements. In compounds, activation energies were on average 51% off the measured ones, and 9 of 10 were too high. That misses our mark for the values. In tests, a final mesh 1.6 times as dense moved 9 solution energies by 0.03 eV on average (0.9% of their size, and 0.06 eV at most). Cells of twice the size moved 15 solution energies by 0.05 eV on average (1.4% of their size, and 0.19 eV at most). VASP in our DFT code's place moved 9 solution energies by 0.01 eV on average (0.3% of their size, and 0.03 eV at most).", "doubts": ["Some of these results are doubtful; see the notes after them."], "host": {"name": "RhSi", "structure": "MnP type", "space_group": "Pnma (62)", "r²SCAN lattice constants, Å": [5.545, 3.092, 6.376], "r²SCAN bulk modulus, GPa": 218, "supercell": "96 sites, at least 11.26 Å from their images", "formation energy, eV per atom": {"r²SCAN": -0.85, "PBEsol": -0.88, "RPBE": -0.79, "optB86b-vdW": -0.78}, "r²SCAN mean Bader charges, e": {"Rh": -0.81, "Si": 0.81}, "r²SCAN chemical potentials, in eV from the pure elements'": {"Rh-rich": {"Rh": 0.0, "Si": -1.69}, "Si-rich": {"Rh": -1.69, "Si": 0.0}}}, "sites": {"on the Rh site": {"solution energy, eV": {"against pure Rh": {"r²SCAN": 1.28, "PBEsol": 1.25, "RPBE": 1.19, "optB86b-vdW": 1.03}, "Rh-rich": {"r²SCAN": 1.28, "PBEsol": 1.25, "RPBE": 1.19, "optB86b-vdW": 1.03}, "Si-rich": {"r²SCAN": -0.41, "PBEsol": -0.52, "RPBE": -0.39, "optB86b-vdW": -0.53}}, "agreement": "r²SCAN, PBEsol, RPBE and optB86b-vdW put its value against pure Rh from 1.03 to 1.28 eV, a spread of 20% of r²SCAN's value.", "in r²SCAN": {"guest's nearest atoms' distances, Å": {"Si": [2.59, 2.62, 2.62, 2.64, 2.64, 2.69], "Rh": [2.81, 2.81, 2.81, 2.86, 3.06, 3.06]}, "guest's Bader charge, e": 1.53, "guest's Bader volume, Å³": 9.4, "guest's moment, μB": 0.0, "relaxation volume, Å³": 8.5, "those distances in the perfect crystal, Å": {"Si": [2.41, 2.41, 2.42, 2.47, 2.51, 2.51], "Rh": [2.84, 2.84, 3.01, 3.01, 3.09, 3.09]}, "guest's distance from the site, Å": 0.19, "largest move of a host atom, Å": 0.29, "strain energy of the fixed cell, eV": 0.04, "atoms around the guest (x y z from it, Å)": "Si -1.98 0.00 -1.67; Si -1.06 -1.53 1.84; Si -1.06 1.53 1.84; Si 1.87 1.68 -0.79; Si 1.87 -1.68 -0.79; Si 0.96 0.00 2.51; Rh -0.04 -1.53 -2.35; Rh -0.04 1.53 -2.36; Rh 2.71 0.00 0.73; Rh -2.76 0.00 0.75; Rh 0.01 3.05 0.23; Rh 0.01 -3.05 0.23"}}, "on the Si site": {"solution energy, eV": {"against pure Si": {"r²SCAN": 0.86, "PBEsol": 1.1, "RPBE": 0.88, "optB86b-vdW": 0.75}, "Rh-rich": {"r²SCAN": -0.84, "PBEsol": -0.67, "RPBE": -0.7, "optB86b-vdW": -0.82}, "Si-rich": {"r²SCAN": 0.86, "PBEsol": 1.1, "RPBE": 0.88, "optB86b-vdW": 0.75}}, "agreement": "r²SCAN, PBEsol, RPBE and optB86b-vdW put its value against pure Si from 0.75 to 1.10 eV, a spread of 41% of r²SCAN's value.", "in r²SCAN": {"guest's nearest atoms' distances, Å": {"Rh": [2.54, 2.54, 2.54, 2.59, 2.59, 2.65], "Si": [2.79, 2.79, 3.11, 3.11]}, "guest's Bader charge, e": 1.55, "guest's Bader volume, Å³": 9.5, "guest's moment, μB": 0.0, "relaxation volume, Å³": 8.2, "those distances in the perfect crystal, Å": {"Rh": [2.41, 2.41, 2.42, 2.47, 2.51, 2.51], "Si": [2.66, 2.66, 3.09, 3.09]}, "guest's distance from the site, Å": 0.14, "largest move of a host atom, Å": 0.22, "strain energy of the fixed cell, eV": 0.04, "atoms around the guest (x y z from it, Å)": "Rh 1.74 0.00 -1.84; Rh -1.19 1.66 1.51; Rh -1.19 -1.67 1.51; Rh 1.68 1.76 0.88; Rh 1.68 -1.76 0.88; Rh -1.14 0.00 -2.39; Si -2.19 1.54 -0.80; Si -2.19 -1.54 -0.80; Si -0.11 3.11 -0.09; Si -0.11 -3.11 -0.09; Si 2.63 0.00 2.28"}}}, "compared": {"Rh-rich": {"lowest of these sites": {"r²SCAN": "Si site", "PBEsol": "Si site", "RPBE": "Si site", "optB86b-vdW": "Si site"}, "each route's highest saddle over the guest on its lowest site, eV": {"by Rh vacancies": {"r²SCAN": 7.72, "PBEsol": 7.42, "RPBE": 6.97, "optB86b-vdW": 7.1}}}, "Si-rich": {"lowest of these sites": {"r²SCAN": "Rh site", "PBEsol": "Rh site", "RPBE": "Rh site", "optB86b-vdW": "Rh site"}, "each route's highest saddle over the guest on its lowest site, eV": {"by Rh vacancies": {"r²SCAN": 3.91, "PBEsol": 3.73, "RPBE": 3.51, "optB86b-vdW": 3.68}}}}, "notes_on_the_results": {"doubts": ["The route by Rh vacancies has doubts, which its own record lists."]}, "run_times": ["r²SCAN relaxation of the perfect supercell, in our DFT code (96 atoms): 36 s on 16 vCPUs (AMD EPYC).", "r²SCAN single points at the full cutoff, on the fine mesh with a search for lower electronic states, and on the coarse mesh, in our DFT code, 3 runs (96 atoms): 34 to 94 s each on one H100.", "single points in PBEsol, RPBE, optB86b-vdW, in our DFT code, 3 runs (96 atoms): 8 to 11 s each on one H100.", "relaxations of a reference crystal or molecule in each functional, in our DFT code, 8 runs (1 to 8 atoms): 6 to 69 s each on 8 vCPUs (AMD EPYC).", "a search for single sites' forms with the learned potential PET-OMat-S 1.0, which only proposes structures, 2 runs (96 atoms): 45 to 51 s each on 4 vCPUs (AMD EPYC).", "r²SCAN relaxations of one site, in our DFT code, 2 runs (96 atoms): 48 to 52 s each on 8 vCPUs (AMD EPYC 9755)."]}